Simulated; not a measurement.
{"step": "Ru(acac)2(CO)2* → Ru(acac)(CO)2* + acac*", "covered_by": "Ru*, 36 in the cell, or 22.3 a nm²", "abbreviations": {"acac": "acetylacetonate, C5H7O2"}, "face": "RuAl(100)", "about": "Part of a network of reactions for the thermal atomic layer deposition of RuAl on itself. The slab was cut from the crystal at rev-vdW-DF2's lattice (a = 2.993 Å), and is 8.8 Å thick, with its lowest 57% of atoms held and Al outermost. In rev-vdW-DF2 it had the lowest surface energy of 8 endings of 5 low-index faces that aren't polar, each in its smallest cell, at chemical potentials midway between those of the film's equilibria with its two neighbouring solids. In rev-vdW-DF2's tests of this slab with Cl, CO and an adatom, a finer k-mesh than the energies' moved an energy of adsorption by up to 0.02 eV (0.9%), a wider cell (where the site was the same) by 0.02 eV (0.9%), and more held layers by 0.02 eV (1.2%), where the percentages are of those energies' mean size.", "method": "Plane-wave PAW DFT in our DFT code. rev-vdW-DF2 made the structures and vibrations, from starts that learned potentials proposed, and r²SCAN+rVV10, optB88-vdW and RPBE are single points on those structures. optB88-vdW is close kin to rev-vdW-DF2, so their agreement shows little. RPBE has no dispersion, so it binds large fragments too weakly, to the slab and to each other. A star marks what is adsorbed. Energies are electronic, with no zero-point energy unless they say so. PET-MAD ran with D3 dispersion. The slab is Al72Ru54, with its lowest 72 atoms held, in a cell of 1.61 nm² by 30 Å, with a dipole correction. Its k-mesh is 2×2 shifted for structures and 3×3 for energies, which are extrapolated from a Gaussian smearing of 0.2 eV. Each energy had a search for lower electronic states. rev-vdW-DF2's also tested for a magnet, and the other methods have spin only where it found one. In a bond or a structure the slab's atoms are marked (s) and the layer's (l), and z is from the slab's highest atom under the layer alone. Atoms count as bonded within 1.22 times the sum of their covalent radii plus 0.1 Å, and hollows of different stacking aren't told apart. Wavenumbers are with the slab held still, so by the reduced mass the stretch of a bond to one of its atoms is too low, by up to about half where that atom is much the lighter. The layer is held still too, so the stretch of a heavy atom's bond to one of its light atoms can be several times too low. The layer serves as the surface. Its atoms stay near their places in the lowest arrangement found in which all touch the slab, and none of the slab's moves by over about 1.8 Å. Each energy is taken against that layer alone. Whatever the equation names is added to the whole layer. Whether such a layer would form, or last at a process's temperature, isn't tested here. Each reactant and product is at its lowest found, in a cell of its own with the whole layer.", "the_layer_alone_in_rev-vdW-DF2": {"copies_by_their_bonds": {"Ru to 4 Al and 1 Ru": 18, "Ru to 1 Al": 10, "no bond to the slab": 8}, "contacts_of_bonding_length_between_copies": {"Ru–Ru": 124}}, "search": "The learned potential PET-MAD began 32 scans, and refined the lowest. DFT tried 3 of its lowest paths, and a lower one may exist. Moves between sites are taken to be faster than the step.", "known_errors": ["Against 15 barriers of small molecules on Ru, Rh, Ir and NiAl, derived from measurements (three are those of functionals that match molecular beams, one of them RPBE), the mean absolute error was 0.41 eV (46% of the mean size) in rev-vdW-DF2, 0.50 (55%) in r²SCAN+rVV10, 0.35 (39%) in optB88-vdW and 0.16 (18%) in RPBE. On average rev-vdW-DF2 put the 7 from the gas 0.56 eV (77%) too low, the 5 splittings on the surface 0.29 eV (31%) too low and the 3 recombinations 0.28 eV (22%) too high. In rev-vdW-DF2, 29 differences between them of over 0.2 eV (0.87 on average) were 58% off, and 86% had the right sign. So rev-vdW-DF2 missed our pass mark (0.2 eV and 25%, with differences under 50% off and 85% right in sign). RPBE met it. Trends between faces are barely tested. No measured case had a halogen, a precursor or a large ligand, or was on Mo or a silicide.", "In all 26 whole reactions that were checked against tabulated enthalpies (of metal halides, carbonyls and RuO₄), all four methods put the way from the gaseous precursor to the film too far uphill, by a mean 1.6 to 1.9 eV a molecule (47% to 57% of the mean size). Their spread doesn't show this error, and how it's shared among the steps is unknown.", "That check is of clean faces. Among spectators only two values were checked, water's binding among O on Ru and CO's barrier to burning among O on Rh (with 0.44 of a layer, against the measured 0.5), and the mean absolute error was 0.18 eV (20% of the mean size) in rev-vdW-DF2, 0.33 (37%) in r²SCAN+rVV10, 0.18 (21%) in optB88-vdW and 0.27 (30%) in RPBE. These are too few for a pass.", "A lower arrangement may exist. A fragment that is no step's reactant has seldom had such a start.", "Of 161 random states and tops on covered faces, a search twice as long from another seed found one lower by over 0.1 eV for 29 (18%), by 1.12 eV at most, and only a higher one for 25. It found one for 1 of the 2 that had none.", "In 14 random cases with no spin in the narrower cells, VASP's r²SCAN+rVV10 gave the saddles' heights over their two ends within 0.008 eV of this program's on average (1.0% of their mean size), and 0.04 eV at worst."], "outcome": "The top is a saddle that was converged on DFT's forces, with a negative curvature along its mode. DFT relaxations from its two sides gave the structures before and after it. Those could stop at 0.05 eV/Å, so either may be a shelf and no true minimum. It's the highest point of a path of several stages, not all of which DFT followed. The reactants are still whole on both sides of this saddle, so it only changes how they're bound. ", "top_above_the_reactants_eV": {"covered": {"rev-vdW-DF2": 0.5, "r²SCAN+rVV10": 0.58, "optB88-vdW": 0.57, "RPBE": 0.53, "range": "0.08 eV, 15% of their mean size (0.08 eV without RPBE)"}, "clean": {"rev-vdW-DF2": 0.81, "r²SCAN+rVV10": 0.92, "optB88-vdW": 0.78, "RPBE": 0.81}}, "top_above_the_free_molecule_eV": {"covered": {"rev-vdW-DF2": -4.67, "r²SCAN+rVV10": -4.96, "optB88-vdW": -4.6, "RPBE": -1.18, "range": "3.78 eV, 98% of their mean size (0.36 eV without RPBE)", "signs": "agree"}, "clean": {"rev-vdW-DF2": -3.7, "r²SCAN+rVV10": -3.53, "optB88-vdW": -4.08, "RPBE": -1.38}}, "rise_of_the_top_from_the_clean_face_eV": {"rev-vdW-DF2": -0.98, "r²SCAN+rVV10": -1.43, "optB88-vdW": -0.52, "RPBE": 0.2, "range": "1.63 eV, 208% of their mean size (0.91 eV without RPBE)", "signs": "differ, but only by RPBE's"}, "rates": {"about": "By transition-state theory, at kT/h over the highest in free energy of the top and the two sides, with no tunnelling, diffusion or count of equivalent paths. Where two fragments meet, a constant is per site, and is to be multiplied by both coverages. The adsorbate's atoms vibrate harmonically on a rigid slab, with imaginary modes and those under 50 cm⁻¹ raised to that, which understates the entropy of what is loosely bound. They leave out the layer's own vibrations and the entropy of its arrangements. The products apart have no energy here, so no rise to them is counted.", "°C": [200, 300, 400], "forward": {"rev-vdW-DF2_zero_point_change_to_the_top_eV": -0.06, "rev-vdW-DF2_prefactor_over_the_top_at_300_°C_per_s": "4.5e+12", "log10_rate_constant_per_s": {"rev-vdW-DF2": [7.9, 8.8, 9.4], "r²SCAN+rVV10": [7.1, 8.1, 8.8], "optB88-vdW": [7.3, 8.2, 8.9], "RPBE": [7.7, 8.6, 9.2], "range": [0.8, 0.7, 0.6], "range_without_RPBE": [0.8, 0.7, 0.6]}}, "from_the_gas": {"about": "Of an ideal gas that is trapped at every collision, and then either leaves or takes this step, on 15 sites a nm².", "collisions_per_site_and_s_at_10_Pa": [4300.0, 3900.0, 3600.0], "log10_chance_per_collision": {"rev-vdW-DF2": [0.0, 0.0, 0.0], "r²SCAN+rVV10": [0.0, 0.0, 0.0], "optB88-vdW": [0.0, 0.0, 0.0], "RPBE": [0.0, 0.0, -0.5], "range": [0.0, 0.0, 0.5], "range_without_RPBE": [0.0, 0.0, 0.0]}}}, "in_rev-vdW-DF2": {"apart": {"Ru(acac)2(CO)2*": "C to 1 Ru (×5); O to 1 Ru (×3)"}, "along_the_path": {"before": {"eV_against_the_top_on_the_structures_mesh": -0.08, "parting_Ru1–O29_Å": 2.08, "bonded": "C to 1 Ru (×4); O to 1 Ru (×3); C to 2 Ru"}, "top": {"eV_against_the_top_on_the_structures_mesh": 0.0, "parting_Ru1–O29_Å": 2.09, "bonded": "C to 1 Ru (×4); O to 1 Ru (×3); C to 2 Ru"}, "after": {"eV_against_the_top_on_the_structures_mesh": -0.55, "parting_Ru1–O29_Å": 2.06, "bonded": "Ru to 1 Ru; C to 1 Ru (×5); O to 1 Ru (×2); C to 2 Ru; H to 1 Ru; O to 2 Ru"}}, "at_the_top": {"bonds_to_the_slab_Å": {"C6–Ru(l)": [2.11], "O7–Ru(l)": [2.05], "C8–Ru(l)": [2.43, 2.49], "C10–Ru(l)": [2.12], "O15–Ru(l)": [2.07], "C20–Ru(l)": [2.33], "O21–Ru(l)": [2.04], "C22–Ru(l)": [2.17]}, "own_bonds_Å": {"C2–C6": 1.51, "Ru1–O7": 2.1, "C6–O7": 1.4, "C6–C8": 1.46, "C8–C10": 1.46, "C10–C11": 1.51, "Ru1–O15": 2.05, "C10–O15": 1.41, "C16–C20": 1.51, "C20–O21": 1.35, "C20–C22": 1.45, "C22–C24": 1.44, "C24–C25": 1.5, "Ru1–O29": 2.09, "C24–O29": 1.27, "Ru1–C30": 1.87, "C30–O31": 1.15, "Ru1–C32": 1.82, "C32–O33": 1.16}, "bader_charge_e": -1.1, "bader_charges_e": {"Ru1": 1.22, "C2": 0.03, "C6": 0.38, "O7": -1.03, "C8": -0.15, "C10": 0.37, "C11": 0.03, "O15": -1.0, "C16": -0.02, "C20": 0.52, "O21": -1.05, "C22": -0.16, "C24": 0.81, "C25": 0.0, "O29": -1.1, "C30": 0.98, "O31": -1.1, "C32": 0.96, "O33": -1.1}, "work_function_eV": {"the_layer_alone": 5.03, "with_it": 4.42}, "moment_of_the_cell_μB": {"the_layer_alone": 4.89, "with_it": 2.01}, "wavenumbers_cm-1": "20i 49 60 67 71 83 89 95 102 111 127 133 164 175 179 190 204 216 221 236 254 259 269 290 307 355 366 377 380 409 425 439 454 474 483 492 501 511 522 534 556 564 595 606 612 641 682 756 781 816 828 839 866 932 939 949 987 988 1002 1004 1013 1042 1119 1124 1181 1193 1221 1246 1258 1332 1345 1349 1361 1382 1390 1397 1408 1413 1420 1423 1424 1450 1475 1953 2020 2523 2671 2893 2895 2907 2911 2953 2967 2978 2988 3010 3019 3026 3056", "structure_Å": "Ru1 0.00 0.00 6.14; C2 -3.93 0.72 5.97; H3 -4.41 -0.21 5.64; H4 -3.64 0.62 7.03; H5 -4.66 1.54 5.88; C6 -2.70 1.00 5.13; O7 -1.82 -0.10 5.10; C8 -2.12 2.34 5.15; H9 -2.80 3.10 5.55; C10 -0.72 2.74 5.14; C11 -0.31 3.91 6.01; H12 -1.04 4.73 5.94; H13 0.68 4.28 5.69; H14 -0.23 3.60 7.07; O15 0.28 1.75 5.12; C16 2.96 -3.67 5.37; H17 3.93 -3.21 5.06; H18 2.88 -4.76 5.07; H19 3.03 -3.73 6.47; C20 1.77 -2.82 4.98; O21 1.99 -1.49 5.09; C22 0.46 -3.43 5.15; H23 0.51 -4.53 5.14; C24 -0.64 -2.97 5.94; C25 -1.85 -3.86 6.08; H26 -2.71 -3.36 5.61; H27 -1.71 -4.83 5.58; H28 -2.08 -4.00 7.14; O29 -0.67 -1.91 6.64; C30 1.65 0.07 7.03; O31 2.62 0.16 7.63; C32 -0.76 0.72 7.63; O33 -1.23 1.20 8.58; Ru(l) -3.24 1.42 3.13; Ru(l) -1.50 -0.61 3.15; Ru(l) -1.14 3.25 3.13; Ru(l) 0.59 1.20 3.15; Ru(l) 0.61 -3.15 3.00; Ru(l) 2.52 -1.08 3.16"}}, "notes": ["Ru(acac)2(CO)2* is bound differently on the clean face (O to 1 Al (×4); C to 1 Al), so the two faces' values are of unlike states.", "Ru(acac)2(CO)2* is taken as it lands from the gas, with no full bond from its Ru to the slab. A form with one may be much lower, and may be the one in which it lands on another face.", "On the clean face, the saddle's mode hardly changes the reacting Ru–C distance, so it's mainly another motion, such as a turn, a slide or an approach to the slab.", "The two faces' tops are bound in unlike ways, so their difference includes a change of path."], "doubts": ["Some of these results are doubtful; see the notes after them."], "notes_on_the_results": {"doubts": ["Ru(acac)2(CO)2* has a moment in r²SCAN+rVV10 that differs from rev-vdW-DF2's by over 2 μB, so that energy may include the slab's own magnetism.", "Ru(acac)2(CO)2* had the program's warning on its electronic state: unconfirmed state.", "The top had the program's warning on its electronic state: changed order.", "The layer alone has a moment in r²SCAN+rVV10 and RPBE that differs from rev-vdW-DF2's by over 2 μB, so that energy may include the slab's own magnetism."]}, "run_times": ["a search for a fragment's layers with the learned potential PET-MAD (164 atoms): 3,886 s on 16 vCPUs (AMD EPYC).", "anneals by molecular dynamics, and relaxations with a learned potential, and not DFT (162 atoms): 92 s on one shared H100.", "relaxations with a learned potential, and not DFT (162 atoms): 1 s on one shared H100.", "rev-vdW-DF2 relaxation of a slab in our DFT code, 3 runs (162 atoms): 983 to 1,100 s each on 16 vCPUs (AMD EPYC, Intel Xeon).", "rev-vdW-DF2 single point on a slab in our DFT code, with a search for lower electronic states, 3 runs (162 to 195 atoms): 1,740 to 6,547 s each on 32 vCPUs (AMD EPYC, Intel Xeon).", "a search for a fragment's poses with the learned potential PET-MAD (195 atoms): 4,023 s on 16 vCPUs (AMD EPYC).", "a search for a step's saddles with the learned potential PET-MAD (195 atoms): 5,305 s on 16 vCPUs (AMD EPYC).", "a run of our DFT code that needed more memory (195 atoms): 25,524 s on 16 vCPUs (AMD EPYC).", "rev-vdW-DF2 search for a saddle and its ends in our DFT code, with the learned potential PET-MAD choosing the steps (195 atoms): 22,398 s on 32 vCPUs (AMD EPYC).", "r²SCAN+rVV10 single point on a slab in our DFT code, with a search for lower electronic states, 2 runs (162 to 195 atoms): 793 to 1,276 s each on 32 vCPUs (AMD EPYC).", "optB88-vdW single point on a slab in our DFT code, with a search for lower electronic states, 2 runs (162 to 195 atoms): 394 to 630 s each on 32 vCPUs (AMD EPYC, Intel Xeon).", "RPBE single point on a slab in our DFT code, with a search for lower electronic states, 2 runs (162 to 195 atoms): 288 to 348 s each on 32 vCPUs (AMD EPYC).", "rev-vdW-DF2 single point on a slab in our DFT code, with a search for lower electronic states (162 atoms): 804 s on 16 vCPUs (Intel Xeon).", "rev-vdW-DF2 force constants of an adsorbate by finite differences in our DFT code, 6 runs (195 atoms): 3,838 to 6,121 s each on 16 vCPUs (AMD EPYC, Intel Xeon)."]}